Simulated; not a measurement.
{"formula": "Ni3IrTe8", "space_group": "C2/m", "property": "orbital make-up of the electronic states", "method": {"name": "r²SCAN+rVV10, with Löwdin's projections of the states", "program": "our DFT code", "known_error": "In our tests on 61 crystals, our DFT code and VASP agreed within 0.05 eV on a centre and 1 point on a share nine times in ten, but another choice of orbitals often changes a share by 10 to 60% of itself, and typically moves a centre by 0.1 eV, or by 0.3 for an early metal's d and 0.7 for a metal's p."}, "notes": ["Our DFT code projects the states on free atoms' orbitals, made orthogonal by Löwdin's method, and our own script averages over energy, so counts and shares are approximate.", "A shell's centre is the mean energy of the middle 80% of its filled states, over all its element's atoms, and its marks are the means around their 10% and 90% points. Its count includes its share of the bonds, so a formally empty shell has one too.", "Energies are from the Fermi level, and states are counted down to −12 eV, or −17 for Te 5s and Te 5p. A shell may have gaps between its marks, so its centre is a mean and needn't be a level. Weight in a distant band can pull a mark far out, and the centre too.", "Densities of states are of both spins, and are converged to about 5%, except beside narrow peaks and in dips. Those at the Fermi level are averaged over about 0.1 eV, so beside a steep edge they take in its tail.", "The rest of the states lies in shells that aren't named, such as most elements' outer s, or in no orbital, as between the atoms. Most metals' empty p shells aren't projected on, so their neighbours' counts and shares take in part of that weight.", "These states are calculated without spin–orbit coupling, which would split Ir 5d and Te 5p."], "structure": {"cell": {"a": 10.622, "b": 7.783, "c": 8.548, "beta": 127.95}, "sites": [["Ni", "2a", 0, 0, 0], ["Ni", "4f", 0.25, 0.25, 0.5], ["Ir", "2b", 0, 0.5, 0], ["Te", "4i", 0.0487, 0, 0.3346], ["Te", "4i", 0.4499, 0, 0.6584], ["Te", "8j", 0.2084, 0.246, 0.1655]], "relaxed_in": "r²SCAN+rVV10", "starting_structure": "a calculated one from the Alexandria database"}, "values": {"filled_shells": {"Ni 3d": {"electrons_per_atom": 8.8, "centre_eV": -2.54, "lower_mark_eV": -4.0, "upper_mark_eV": -1.5}, "Ir 5d": {"electrons_per_atom": 8.1, "centre_eV": -3.08, "lower_mark_eV": -5.5, "upper_mark_eV": -1.2}, "Te 5s": {"electrons_per_atom": 1.9, "centre_eV": -11.78, "lower_mark_eV": -13.2, "upper_mark_eV": -7.4}, "Te 5p": {"electrons_per_atom": 4.2, "centre_eV": -3.61, "lower_mark_eV": -6.2, "upper_mark_eV": -0.9}}, "states_at_the_fermi_level_per_eV_per_atom": 0.41, "mean_states_per_eV_per_atom_in_ranges_from_the_fermi_level": {"−1.5 to 0 eV": 0.56, "−0.3 to 0 eV": 0.37, "0 to 0.3 eV": 0.49, "0 to 1.5 eV": 0.57}, "shares_at_the_fermi_level_percent": {"Te 5p": 61, "Ni 3d": 27, "Ir 5d": 5, "Te 5s": 4, "the rest": 4}, "states_at_the_fermi_level_per_eV_per_atom_of_its_element": {"Ni 3d": 0.44, "Ir 5d": 0.23, "Te 5s": 0.022, "Te 5p": 0.37}}, "ground_state": {"method": "r²SCAN+rVV10", "program": "our DFT code", "energy_above_hull_meV_per_atom": 5, "magnetic_order": "none"}, "notes_on_the_results": {"notes": ["Within 1.5 eV of the Fermi level the density of states, per eV and atom and averaged over about 0.1 eV, is highest (0.83) at −1.20 eV. Within 1.5 eV of the Fermi level it is lowest (0.37) at −0.20 eV."]}, "run_times": {"this_property": ["Our DFT code, r²SCAN+rVV10 single point with density of states (12 atoms, 6×6×6 k-mesh, 12×12×12 k-mesh for the density of states): 84 s on 16 vCPUs (AMD EPYC)."]}}